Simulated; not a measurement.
{"subject": "A step of wet etching: the Si–O bond of Si(OH)₃–OZr(OH)₃, attacked in water by OH⁻, with 3 further water molecules", "context": "The cluster is a free molecule that stands for one site of a silicate of Zr, with no lattice to hold it. A metal starts with at most four neighbours here, fewer than it has in many solids, and so may react far more easily than its film. Its levels include its uptake of water, which is taken to be fast, so they aren't like for like with a nonmetal's. It can take up only the case's own few waters, which it shares with any second metal, so it may still have too few. The etchant is met in TMAH, KOH and ammonia baths. Clusters and etchants are crossed systematically, so this needn't be a workable etch, and one step's rate isn't a film's etch rate.", "cluster_smiles": "[OH][Zr]([OH])([OH])[O:2][Si:1](O)(O)O", "etchant_smiles": "[OH-:3]", "numbered_atoms": "1 is the centre, 2 leaves it, and 3 or an atom like it attacks. Protons on N, O, S and halogens are free to move, so the names are of the starting forms.", "total_charge": -1, "method": {"search": "A learned potential (OrbMol-v2), with a correction for the solvent that we fitted to DFT, searched at random for the complexes, intermediates and saddles, with protons passing directly or by way of the other molecules. It kept only paths on which the named etchant breaks the named bond, though a water may bind the centre too, and which leave the cluster's other bonds whole. So an attack by another of the molecules, on another bond or on a capping group may be faster. It also left out structures with a further bridge to a metal, which can be much lower. Most of that search ran on a quicker network that we taught to copy the potential, which then refined the lowest. A second search tried more of the waters on each metal, and other ways of sharing them and their protons, at the minima and saddles of the likelier paths, and a third did so again at those that then seemed to decide the barrier. DFT converged those that seemed clearly lower, and ωB97M-V chose among them. B3LYP-D4 binds each of a metal's ligands about 10 kJ/mol more weakly than ωB97M-V. That, and its liking for H₃O⁺, were then allowed for in choosing those forms, the paths and the side wells. All structures are closed shells, so no path by way of radicals, or of the solid's own electrons and holes, was searched.", "structures_and_vibrations": "B3LYP-D4 in PySCF, in a C-PCM continuum of water with SMD's radii (but at least 2 Å for metals), then converged the lowest candidates, followed each saddle downhill to both its ends by relaxations in short steps, and gave the vibrations, by differences of its forces. Its basis is def2-SVP on H to F, and def2-TZVP on heavier atoms without the main groups' f functions, with diffuse functions on N, chalcogens and halogens. Every structure, vibration and energy here is from DFT or beyond. ", "energies": "Final energies are single points by PySCF, in the def2-TZVPD basis with density fitting, in SMD's continuum of water at 25 °C, with SMD18's radii for Br and I and at least 2 Å for each metal. Elements past Kr have def2's scalar-relativistic core potentials, and there is no other relativity, no spin–orbit coupling and no counterpoise correction. The second continuum is C-PCM, with 1.2 times the van der Waals radii (1.32 Å for H, and at least 2.4 Å for metals) and no surface tensions. The values in a vacuum are on the same structures. There most ions with two or more negative charges don't bind their last electrons, which only the basis holds in. CCSD(T) is a composite estimate of its basis limit in a vacuum, with ωB97M-V's solvation energy added: Hartree–Fock in quadruple zeta, MP2's correlation extrapolated from triple and quadruple zeta (both by PySCF), and Psi4's DLPNO-CCSD(T) less its local MP2 in triple zeta, with its normal cut-offs, but for a tight one on pairs and looser ones on triples. The bases are jun-cc-pV(n+d)Z for H, B to F and Al to Cl, cc-pwCVnZ for the d block, and aug-cc-pwCVnZ less its highest diffuse shell for the heavier p block, with core potentials from Cu on. The d block's outer cores and the heavier p block's d shells are correlated, and other cores are frozen. On 14 small reactions of ours, the local approximation was 0.014 eV (0.6% of their mean size) from canonical CCSD(T) on average, and at most 0.04 eV (3%), and bound every complex a little too weakly.", "charges_and_bond_orders": "Charges, Wiberg's bond orders (both in intrinsic atomic orbitals) and frontier levels are ωB97M-V's in SMD. Atoms are numbered by their lines in that point's own structure, and angles are in degrees.", "free_energies": "A free energy adds to each method's energy the zero-point and thermal terms of a rigid rotor and harmonic oscillator, with Grimme's free-rotor entropy for soft modes, at 1 mol/L. Each state is the lowest arrangement that was found for it, with no symmetry number or entropy of conformers, so values are for one bond. Changes of conformer and of hydrogen bonds, the moves of protons away from an intermediate's centre or within the reactants' and products' complexes, and a metal's uptake of water are all taken to be fast.", "barriers_and_rates": "The barrier is the largest rise in free energy along the path, from the separate reactants, their complex, or any intermediate that is reached before that rise's top. B3LYP-D4, with estimated thermal terms, judges which minima off the path are so reached. But where such a minimum seemed deep enough to raise the barrier, and its way in lay within about 30 kJ/mol of that top, ωB97M-V at 25 °C settles it for all methods. Every method's barrier is along the path that is lowest by ωB97M-V, which needn't be its own lowest. Rates are Eyring's, with no tunnelling or recrossing. The continuum is that of pure water at 25 °C at every temperature, which is a rough stand-in for a hot or concentrated bath, and its own entropy is counted in the energy. Bringing molecules together costs a gas's entropy here, so a barrier from the separate reactants probably grows too fast with temperature, by roughly 15 kJ/mol in 100 K, and these rates give no reliable activation energy."}, "known_errors": "These calculations missed their check against measurements, in every method. On 31 measured rates of molecules in water, ωB97M-V's barriers are 13 kJ/mol (17%) off on average, which is over a hundredfold in rate. It orders 49 of 53 clearly different pairs of molecules' rates rightly, but its differences are about as far off as the measured ones are large. Against 19 etch rates of Si, Ge and their compounds, each taken as one site's barrier, it's 27 kJ/mol (30%) off, and orders only 16 of 21 clear pairs rightly, so it doesn't predict selectivities. Its 22 activation energies are 30 kJ/mol (51%) too low on average. No molecule tested an oxidation, fluoride's attack on Si, or any bond of Si or Ge but Si–O, and nothing tested HfO₂, ZrO₂, a low-k film or any III–V compound but AlN. For Si–O bonds, ωB97M-V's barriers are 13 kJ/mol (19%) too high on average for four methylsiloxanes with H₃O⁺ and OH⁻, but 30 (30%) too low against six etch rates of silica. Water's own path also runs in such a bath, so a barrier above water's doesn't mean that this etchant slows the step. In our own tests, three new searches in place of the one, with an earlier and less thorough way of following them up, moved 102 barriers by 4 kJ/mol (6%) on average, 13 of them by over 10, and by at most 26. Converging and vibrating the structures again in a triple-zeta basis on every atom moved 21 smaller cases' barriers by 1.2 kJ/mol (1.4%) on average, and by at most 4. The forces leave out the grid's response. Adding it, on a finer grid, moved 34 structures' free energies by 0.3 kJ/mol on average (0.4% of a typical barrier), and by at most 3.", "separate_reactants": {"about": "The zero of every level is the cluster alone at 1 mol/L, and the etchant together with its waters at 1 mol/L, each in the continuum. Its metal has taken up no more water there, so the other levels include any that it then binds.", "cluster": {"centre": "Si2", "centre's_charge": 1.95, "centre's_neighbours": [{"atoms": "Si2–O5", "group": "O(Zr), which leaves", "length_ang": 1.606, "bond_order": 0.8, "charge": -0.96, "hydrogen_bonds_accepted": 0}, {"atoms": "Si2–O1", "group": "OH", "length_ang": 1.646, "bond_order": 0.73, "charge": -0.92, "hydrogen_bonds_accepted": 0, "angle_from_the_leaving_atom": 112}, {"atoms": "Si2–O3", "group": "OH", "length_ang": 1.641, "bond_order": 0.73, "charge": -0.93, "hydrogen_bonds_accepted": 0, "angle_from_the_leaving_atom": 114}, {"atoms": "Si2–O4", "group": "OH", "length_ang": 1.641, "bond_order": 0.73, "charge": -0.92, "hydrogen_bonds_accepted": 0, "angle_from_the_leaving_atom": 107}], "highest_filled_eV": -11.077, "lowest_empty_eV": 0.472, "imaginary_modes_counted_as_real_per_cm": ["19i"]}, "etchant_with_its_waters": {"molecules": "OH⁻ + 3 H₂O", "highest_filled_eV": -9.85}}, "mechanism": "associative: the centre takes a new group, and the bond breaks afterwards", "lowest_path_found": [{"point": "the reactants' complex", "molecules": "SiZrH₉O₉⁻ + 2 H₂O", "free_energy_at_25_C_kJ_per_mol": {"ωB97M-V": -75.1, "PBE0-D3(BJ)": -58.6, "r²SCAN-D4": -74.9, "LC-ωPBE-D3(BJ)": -63.1, "ωB97M-V in C-PCM": -109.2}, "energy_without_thermal_terms_by_ωB97M-V_kJ_per_mol": -170.1, "centre": "Si6", "centre's_charge": 1.91, "centre's_neighbours": [{"atoms": "Si6–O5", "group": "O(Zr), which leaves", "length_ang": 1.605, "bond_order": 0.83, "charge": -0.99, "hydrogen_bonds_accepted": 0}, {"atoms": "Si6–O7", "group": "OH", "length_ang": 1.647, "bond_order": 0.73, "charge": -0.96, "hydrogen_bonds_accepted": 0, "angle_from_the_leaving_atom": 111}, {"atoms": "Si6–O8", "group": "OH", "length_ang": 1.643, "bond_order": 0.74, "charge": -0.95, "hydrogen_bonds_accepted": 0, "angle_from_the_leaving_atom": 112}, {"atoms": "Si6–O9", "group": "OH", "length_ang": 1.654, "bond_order": 0.71, "charge": -0.93, "hydrogen_bonds_accepted": 0, "angle_from_the_leaving_atom": 114}]}, {"point": "saddle 1", "what": "Between the two ends of its descents, Si6–O12 forms.", "unstable_mode_per_cm": "187i", "that_mode_mostly_changes": ["Si6–O12"], "free_energy_at_25_C_kJ_per_mol": {"ωB97M-V": 1.4, "PBE0-D3(BJ)": 24.5, "r²SCAN-D4": 5.1, "LC-ωPBE-D3(BJ)": 14.2, "ωB97M-V in C-PCM": -26.1}, "energy_without_thermal_terms_by_ωB97M-V_kJ_per_mol": -87.8, "centre": "Si6", "centre's_charge": 1.91, "centre's_neighbours": [{"atoms": "Si6–O5", "group": "OH(Zr), which leaves", "length_ang": 1.677, "bond_order": 0.64, "charge": -0.85, "hydrogen_bonds_accepted": 0}, {"atoms": "Si6–O7", "group": "OH", "length_ang": 1.65, "bond_order": 0.74, "charge": -0.91, "hydrogen_bonds_accepted": 0, "angle_from_the_leaving_atom": 119}, {"atoms": "Si6–O8", "group": "OH", "length_ang": 1.649, "bond_order": 0.74, "charge": -0.91, "hydrogen_bonds_accepted": 0, "angle_from_the_leaving_atom": 117}, {"atoms": "Si6–O9", "group": "OH", "length_ang": 1.674, "bond_order": 0.68, "charge": -0.94, "hydrogen_bonds_accepted": 0, "angle_from_the_leaving_atom": 96}, {"atoms": "Si6–O12", "group": "OH₂", "length_ang": 2.273, "bond_order": 0.23, "charge": -0.79, "hydrogen_bonds_accepted": 0, "angle_from_the_leaving_atom": 80}]}, {"point": "intermediate 1", "what": "an adduct", "molecules": "SiZrH₁₁O₁₀⁻ + H₂O", "free_energy_at_25_C_kJ_per_mol": {"ωB97M-V": -4.0, "PBE0-D3(BJ)": 14.7, "r²SCAN-D4": -5.2, "LC-ωPBE-D3(BJ)": 4.1, "ωB97M-V in C-PCM": -30.6}, "energy_without_thermal_terms_by_ωB97M-V_kJ_per_mol": -98.1, "centre": "Si6", "centre's_charge": 1.88, "centre's_neighbours": [{"atoms": "Si6–O5", "group": "OH(Zr), which leaves", "length_ang": 1.714, "bond_order": 0.6, "charge": -0.85, "hydrogen_bonds_accepted": 0}, {"atoms": "Si6–O7", "group": "OH", "length_ang": 1.672, "bond_order": 0.7, "charge": -0.93, "hydrogen_bonds_accepted": 0, "angle_from_the_leaving_atom": 118}, {"atoms": "Si6–O8", "group": "OH", "length_ang": 1.726, "bond_order": 0.62, "charge": -0.96, "hydrogen_bonds_accepted": 0, "angle_from_the_leaving_atom": 94}, {"atoms": "Si6–O9", "group": "OH", "length_ang": 1.673, "bond_order": 0.7, "charge": -0.92, "hydrogen_bonds_accepted": 0, "angle_from_the_leaving_atom": 116}, {"atoms": "Si6–O12", "group": "OH₂", "length_ang": 1.877, "bond_order": 0.42, "charge": -0.76, "hydrogen_bonds_accepted": 0, "angle_from_the_leaving_atom": 87}]}, {"point": "saddle 2", "what": "Between the two ends of its descents, H22 moves from O12 to O3.", "unstable_mode_per_cm": "376i", "that_mode_mostly_changes": ["O3–H22", "O12–H22"], "free_energy_at_25_C_kJ_per_mol": {"ωB97M-V": -7.0, "PBE0-D3(BJ)": 10.6, "r²SCAN-D4": -9.6, "LC-ωPBE-D3(BJ)": -0.2, "ωB97M-V in C-PCM": -32.2}, "energy_without_thermal_terms_by_ωB97M-V_kJ_per_mol": -97.5, "note": "By ωB97M-V, with the thermal terms, it lies under a neighbouring minimum, and so is no barrier from that side.", "centre": "Si6", "centre's_charge": 1.88, "centre's_neighbours": [{"atoms": "Si6–O5", "group": "OH(Zr), which leaves", "length_ang": 1.721, "bond_order": 0.59, "charge": -0.85, "hydrogen_bonds_accepted": 0}, {"atoms": "Si6–O7", "group": "OH", "length_ang": 1.735, "bond_order": 0.61, "charge": -0.96, "hydrogen_bonds_accepted": 0, "angle_from_the_leaving_atom": 93}, {"atoms": "Si6–O8", "group": "OH", "length_ang": 1.678, "bond_order": 0.7, "charge": -0.93, "hydrogen_bonds_accepted": 0, "angle_from_the_leaving_atom": 116}, {"atoms": "Si6–O9", "group": "OH", "length_ang": 1.677, "bond_order": 0.7, "charge": -0.93, "hydrogen_bonds_accepted": 0, "angle_from_the_leaving_atom": 118}, {"atoms": "Si6–O12", "group": "OH₂", "length_ang": 1.842, "bond_order": 0.45, "charge": -0.79, "hydrogen_bonds_accepted": 0, "angle_from_the_leaving_atom": 88}], "other_changing_bonds": [{"atoms": "O3–H22", "length_ang": 1.284, "bond_order": 0.35}, {"atoms": "O12–H22", "length_ang": 1.138, "bond_order": 0.49}]}, {"point": "intermediate 2", "what": "an adduct", "molecules": "SiZrH₁₁O₁₀⁻ + H₂O", "free_energy_at_25_C_kJ_per_mol": {"ωB97M-V": -32.3, "PBE0-D3(BJ)": -9.0, "r²SCAN-D4": -26.4, "LC-ωPBE-D3(BJ)": -22.0, "ωB97M-V in C-PCM": -58.8}, "energy_without_thermal_terms_by_ωB97M-V_kJ_per_mol": -131.2, "centre": "Si6", "centre's_charge": 1.86, "centre's_neighbours": [{"atoms": "Si6–O5", "group": "OH(Zr), which leaves", "length_ang": 1.86, "bond_order": 0.44, "charge": -0.83, "hydrogen_bonds_accepted": 0}, {"atoms": "Si6–O7", "group": "OH", "length_ang": 1.745, "bond_order": 0.6, "charge": -0.97, "hydrogen_bonds_accepted": 0, "angle_from_the_leaving_atom": 176}, {"atoms": "Si6–O8", "group": "OH", "length_ang": 1.663, "bond_order": 0.73, "charge": -0.96, "hydrogen_bonds_accepted": 0, "angle_from_the_leaving_atom": 90}, {"atoms": "Si6–O9", "group": "OH", "length_ang": 1.685, "bond_order": 0.69, "charge": -0.93, "hydrogen_bonds_accepted": 0, "angle_from_the_leaving_atom": 85}, {"atoms": "Si6–O12", "group": "OH", "length_ang": 1.714, "bond_order": 0.61, "charge": -0.86, "hydrogen_bonds_accepted": 2, "angle_from_the_leaving_atom": 86}]}, {"point": "saddle 3", "what": "Between the two ends of its descents, Si6–O5 breaks.", "unstable_mode_per_cm": "181i", "that_mode_mostly_changes": ["O5–Si6"], "free_energy_at_25_C_kJ_per_mol": {"ωB97M-V": -17.4, "PBE0-D3(BJ)": 5.3, "r²SCAN-D4": -14.5, "LC-ωPBE-D3(BJ)": -4.2, "ωB97M-V in C-PCM": -45.4}, "energy_without_thermal_terms_by_ωB97M-V_kJ_per_mol": -116.1, "centre": "Si6", "centre's_charge": 1.89, "centre's_neighbours": [{"atoms": "Si6–O5", "group": "OH(Zr), which leaves", "length_ang": 2.285, "bond_order": 0.23, "charge": -0.87, "hydrogen_bonds_accepted": 0}, {"atoms": "Si6–O7", "group": "OH", "length_ang": 1.63, "bond_order": 0.78, "charge": -0.95, "hydrogen_bonds_accepted": 0, "angle_from_the_leaving_atom": 85}, {"atoms": "Si6–O8", "group": "OH", "length_ang": 1.69, "bond_order": 0.66, "charge": -0.95, "hydrogen_bonds_accepted": 0, "angle_from_the_leaving_atom": 178}, {"atoms": "Si6–O9", "group": "OH", "length_ang": 1.66, "bond_order": 0.72, "charge": -0.92, "hydrogen_bonds_accepted": 0, "angle_from_the_leaving_atom": 81}, {"atoms": "Si6–O12", "group": "OH", "length_ang": 1.682, "bond_order": 0.66, "charge": -0.89, "hydrogen_bonds_accepted": 1, "angle_from_the_leaving_atom": 79}]}, {"point": "the products' complex", "molecules": "ZrH₇O₆⁻ + SiH₄O₄ + H₂O", "free_energy_at_25_C_kJ_per_mol": {"ωB97M-V": -53.7, "PBE0-D3(BJ)": -39.3, "r²SCAN-D4": -55.5, "LC-ωPBE-D3(BJ)": -44.6, "ωB97M-V in C-PCM": -87.5}, "energy_without_thermal_terms_by_ωB97M-V_kJ_per_mol": -137.0, "centre": "Si6", "centre's_charge": 1.94, "centre's_neighbours": [{"atoms": "Si6–O5", "group": "OH(Zr), which leaves", "length_ang": 5.763, "bond_order": 0, "charge": -0.9, "hydrogen_bonds_accepted": 1}, {"atoms": "Si6–O7", "group": "OH", "length_ang": 1.639, "bond_order": 0.75, "charge": -0.92, "hydrogen_bonds_accepted": 0}, {"atoms": "Si6–O8", "group": "OH", "length_ang": 1.621, "bond_order": 0.78, "charge": -0.97, "hydrogen_bonds_accepted": 0}, {"atoms": "Si6–O9", "group": "OH", "length_ang": 1.624, "bond_order": 0.78, "charge": -0.97, "hydrogen_bonds_accepted": 0}, {"atoms": "Si6–O12", "group": "OH", "length_ang": 1.664, "bond_order": 0.68, "charge": -0.9, "hydrogen_bonds_accepted": 1}], "imaginary_modes_counted_as_real_per_cm": ["30i"]}], "barrier": {"at_25_C_kJ_per_mol": {"ωB97M-V": 76.5, "PBE0-D3(BJ)": 83.1, "r²SCAN-D4": 80.0, "LC-ωPBE-D3(BJ)": 77.2, "ωB97M-V in C-PCM": 83.1}, "range_over_the_methods_kJ_per_mol": 6.6, "that_range_as_percent_of_ωB97M-V's_barrier": 9, "by_ωB97M-V_it_runs": "from the reactants' complex to saddle 1", "its_parts_by_ωB97M-V_kJ_per_mol": {"energy_in_a_vacuum": 78.3, "the_continuum": 4.0, "zero_point_energy": -5.1, "thermal_enthalpy": 0.7, "minus_T_times_entropy": -1.4}, "the_same_rise_by_the_structures'_B3LYP-D4_kJ_per_mol": 95.7}, "rates": [{"celsius": 25, "barrier_by_ωB97M-V_kJ_per_mol": 76.5, "log10_of_the_rate_per_second_with_1_mol_per_L_of_etchant": {"ωB97M-V": -0.6, "PBE0-D3(BJ)": -1.8, "r²SCAN-D4": -1.2, "LC-ωPBE-D3(BJ)": -0.7, "ωB97M-V in C-PCM": -1.8}}, {"celsius": 80, "barrier_by_ωB97M-V_kJ_per_mol": 76.5, "log10_of_the_rate_per_second_with_1_mol_per_L_of_etchant": {"ωB97M-V": 1.6, "PBE0-D3(BJ)": 0.6, "r²SCAN-D4": 1.0, "LC-ωPBE-D3(BJ)": 1.4, "ωB97M-V in C-PCM": 0.6}}], "another_path": {"mechanism": "associative: the centre takes a new group, and the bond breaks afterwards", "points": ["the reactants' complex", {"point": "saddle 4", "what": "Between the two ends of its descents, Si6–O12 forms and H22 moves from O12 to O3.", "unstable_mode_per_cm": "146i", "that_mode_mostly_changes": ["Si6–O12"], "free_energy_at_25_C_kJ_per_mol": {"ωB97M-V": 2.5, "PBE0-D3(BJ)": 23.8, "r²SCAN-D4": 4.3, "LC-ωPBE-D3(BJ)": 15.2, "ωB97M-V in C-PCM": -26.5}, "energy_without_thermal_terms_by_ωB97M-V_kJ_per_mol": -94.4, "centre": "Si6", "centre's_charge": 1.89, "centre's_neighbours": [{"atoms": "Si6–O5", "group": "OH(Zr), which leaves", "length_ang": 1.687, "bond_order": 0.64, "charge": -0.85, "hydrogen_bonds_accepted": 0}, {"atoms": "Si6–O7", "group": "OH", "length_ang": 1.673, "bond_order": 0.7, "charge": -0.96, "hydrogen_bonds_accepted": 0, "angle_from_the_leaving_atom": 100}, {"atoms": "Si6–O8", "group": "OH", "length_ang": 1.648, "bond_order": 0.75, "charge": -0.91, "hydrogen_bonds_accepted": 0, "angle_from_the_leaving_atom": 119}, {"atoms": "Si6–O9", "group": "OH", "length_ang": 1.667, "bond_order": 0.7, "charge": -0.9, "hydrogen_bonds_accepted": 1, "angle_from_the_leaving_atom": 114}, {"atoms": "Si6–O12", "group": "OH₂", "length_ang": 2.197, "bond_order": 0.25, "charge": -0.75, "hydrogen_bonds_accepted": 0, "angle_from_the_leaving_atom": 80}], "other_changing_bonds": [{"atoms": "O3–H22", "length_ang": 1.535, "bond_order": 0.19}, {"atoms": "O12–H22", "length_ang": 1.029, "bond_order": 0.65}]}, "intermediate 2", "saddle 3", "the products' complex"], "barrier_at_25_C_kJ_per_mol": {"ωB97M-V": 77.6, "PBE0-D3(BJ)": 82.5, "r²SCAN-D4": 79.1, "LC-ωPBE-D3(BJ)": 78.3, "ωB97M-V in C-PCM": 82.7}}, "net_reaction": {"about": "That bond's reaction with the neutral reagent, between separate molecules in the continuum with no explicit water, each at 1 mol/L but for water, which is pure. Against eight measured equilibria, ωB97M-V's net reactions are 28 kJ/mol (109%) too favourable for the four in which HF replaces a borate's OH, and 6 (47%) off on average for the rest.", "smiles": "O + O[Si](O)(O)[O][Zr]([OH])([OH])[OH] >> O[Si](O)(O)O + [OH][Zr]([OH])([OH])[OH]", "free_energy_at_25_C_kJ_per_mol": {"ωB97M-V": 12.7, "PBE0-D3(BJ)": 13.3, "r²SCAN-D4": 11.0, "LC-ωPBE-D3(BJ)": 14.9, "CCSD(T)": 15.8, "ωB97M-V in C-PCM": 12.4}, "energy_without_thermal_terms_by_ωB97M-V_kJ_per_mol": 33.1}, "other_saddles_or_held_points": {"about": "These are the structures' own B3LYP-D4 energies, with no thermal terms, above the reactants' complex. None is on the paths above.", "list": [{"between": ["the reactants' complex", "an adduct"], "is_a_saddle": true, "energy_kJ_per_mol": 74.7, "changing_bonds_ang": ["O–H 1.22", "Si–O 1.97", "O–H 1.19"]}, {"between": ["intermediate 2", "an adduct"], "is_a_saddle": true, "energy_kJ_per_mol": 102.0, "changing_bonds_ang": ["O–H 1.02", "O–H 1.14", "O–H 1.28"]}]}, "starts_in_the_search": 9173, "series": ["Si(OH)₃ bound to a metal through O, in which what changes is the group that leaves", "Si(OH)₃–OZr(OH)₃ with each etchant"], "structures_ang": {"the separate cluster": ["O 0.551 -0.863 -2.465", "Si 1.093 -1.087 -0.927", "O 0.850 -2.677 -0.603", "O 2.706 -0.822 -0.790", "O 0.374 -0.093 0.111", "Zr -0.959 0.975 1.136", "O -1.797 2.242 -0.129", "O -0.093 1.883 2.666", "O -2.342 -0.222 1.905", "H 0.480 0.044 -2.799", "H -1.749 3.208 -0.177", "H 3.302 -1.321 -1.368", "H -0.033 -3.050 -0.747", "H 0.793 2.274 2.696", "H -3.176 -0.490 1.492"], "the reactants' complex": ["O 0.490 2.301 -0.718", "Zr 0.455 1.094 1.036", "O 2.222 1.671 1.843", "O -0.080 -0.397 2.457", "O 1.218 -0.434 -0.119", "Si 1.239 -1.668 -1.145", "O 0.733 -1.200 -2.641", "O 0.369 -2.945 -0.587", "O 2.738 -2.334 -1.358", "O -0.669 2.490 2.025", "O -1.536 -2.105 1.142", "O -0.875 0.970 -2.484", "O -1.656 0.438 0.097", "H 0.187 3.215 -0.622", "H 2.325 2.381 2.491", "H -0.510 -0.085 3.266", "H 0.131 -0.414 -2.674", "H -0.360 -2.730 0.048", "H 3.375 -1.817 -1.872", "H -1.620 2.653 2.054", "H -0.996 -1.534 1.780", "H -1.239 1.491 -3.214", "H -2.135 -2.646 1.676", "H -1.629 0.510 -0.883", "H -1.849 -0.501 0.311", "H -0.326 1.597 -1.909"], "saddle 1": ["O -2.170 -0.096 3.237", "Zr -0.925 -0.342 1.665", "O -1.784 1.033 0.297", "O 0.526 -1.582 2.491", "O 0.627 -0.730 -0.190", "Si 0.631 -0.807 -1.865", "O 1.871 -0.091 -2.683", "O -0.840 -0.915 -2.603", "O 1.128 -2.403 -1.962", "O -1.911 -1.938 0.856", "O 1.702 2.521 0.149", "O -0.033 1.349 -1.587", "O 0.354 1.298 2.073", "H -2.774 -0.775 3.567", "H -2.636 0.764 -0.075", "H 1.368 -1.239 2.820", "H 1.789 0.858 -2.854", "H -1.309 -0.082 -2.753", "H 1.335 -2.738 -2.845", "H -1.742 -2.496 0.086", "H 1.591 3.476 0.264", "H -0.785 1.292 -0.912", "H 1.197 2.099 0.911", "H 1.123 -1.457 0.224", "H 1.008 1.154 2.772", "H 0.659 1.848 -1.082"], "intermediate 1": ["O -2.089 -0.136 3.292", "Zr -0.866 -0.403 1.702", "O -1.786 0.895 0.242", "O 0.550 -1.545 2.640", "O 0.587 -0.826 -0.169", "Si 0.647 -0.569 -1.863", "O 1.955 0.264 -2.492", "O 1.371 -2.100 -2.195", "O -0.748 -0.927 -2.714", "O -1.994 -1.935 0.931", "O 1.472 2.652 -0.001", "O -0.068 1.133 -1.522", "O 0.309 1.350 1.954", "H -1.939 0.520 3.987", "H -0.864 1.081 -0.817", "H 1.481 -1.674 2.418", "H 2.644 -0.324 -2.831", "H 0.770 -2.855 -2.136", "H -1.408 -0.222 -2.761", "H -2.240 -2.100 0.011", "H 1.201 3.581 0.033", "H -2.609 0.548 -0.131", "H 1.035 2.210 0.796", "H 1.043 -1.651 0.057", "H 0.969 1.272 2.658", "H 0.580 1.763 -1.089"], "saddle 2": ["O -1.717 0.304 3.482", "Zr -0.641 -0.171 1.833", "O -1.826 0.821 0.283", "O 0.895 -1.112 2.777", "O 0.667 -0.698 -0.106", "Si 0.538 -0.642 -1.821", "O 1.419 -2.121 -2.031", "O -0.861 -1.292 -2.481", "O 1.692 0.224 -2.675", "O -1.708 -1.861 1.354", "O 1.080 2.915 -0.481", "O -0.348 0.961 -1.624", "O 0.335 1.706 1.741", "H -2.411 -0.265 3.842", "H -2.640 0.356 0.043", "H 1.738 -1.447 2.445", "H 0.910 -2.921 -1.843", "H -1.609 -0.683 -2.545", "H 2.410 -0.338 -3.001", "H -2.219 -2.042 0.555", "H 2.039 2.808 -0.569", "H -1.103 0.924 -0.773", "H 0.251 1.712 -1.359", "H 1.229 -1.445 0.152", "H 1.035 1.819 2.400", "H 0.844 2.487 0.401"], "intermediate 2": ["O -1.563 1.448 -2.929", "Zr -0.704 0.045 -1.767", "O -0.763 1.762 -0.134", "O 1.276 0.655 -2.060", "O 0.237 -0.967 -0.025", "Si 1.436 -0.599 1.348", "O 2.528 -0.360 2.689", "O 2.488 0.067 0.247", "O 1.292 -2.235 1.728", "O -2.445 -0.622 -0.822", "O -2.405 -0.583 1.904", "O 0.239 0.461 1.967", "O -0.619 -1.486 -3.081", "H -1.847 2.342 -2.698", "H -0.241 2.553 -0.340", "H 1.489 1.559 -2.329", "H 3.066 0.439 2.608", "H 2.103 0.259 -0.650", "H 1.828 -2.479 2.496", "H -0.329 -1.708 0.241", "H -1.505 -0.224 2.042", "H -0.411 1.414 0.729", "H -3.304 -0.372 -1.192", "H 0.508 0.898 2.788", "H 0.126 -1.655 -3.674", "H -2.480 -0.614 0.916"], "saddle 3": ["O -3.221 -0.621 1.066", "Zr -1.795 0.342 -0.013", "O -2.549 2.236 0.166", "O -0.551 0.422 1.741", "O -0.421 -1.237 -0.536", "Si 1.834 -1.524 -0.301", "O 1.599 -0.968 1.214", "O 3.502 -1.762 -0.180", "O 1.419 -3.079 -0.706", "O -2.676 -0.006 -1.830", "O 0.905 2.633 1.416", "O 1.782 -0.387 -1.540", "O -0.012 1.558 -0.939", "H -3.183 -0.769 2.021", "H -2.160 3.041 -0.202", "H -0.936 0.191 2.598", "H 0.748 -0.481 1.430", "H 3.894 -2.324 -0.863", "H 0.463 -3.230 -0.754", "H -2.564 -0.736 -2.452", "H 0.409 3.416 1.699", "H 0.352 1.853 1.702", "H 2.663 -0.103 -1.829", "H -0.595 -1.496 -1.453", "H 0.401 2.113 -0.233", "H 0.691 0.918 -1.221"], "the products' complex": ["O 2.671 -2.432 -0.181", "Zr 1.065 -1.293 -0.666", "O 0.345 -2.628 -2.025", "O -0.226 -1.942 0.878", "O 1.981 -0.146 -2.203", "Si -1.508 0.964 2.247", "O -2.334 1.718 3.445", "O -0.145 1.767 1.893", "O -1.276 -0.552 2.781", "O 1.547 0.357 0.568", "O 0.491 1.979 -2.655", "O -2.382 0.948 0.831", "O -0.821 0.023 -1.264", "H 3.331 -2.214 0.492", "H -0.256 -2.568 -2.777", "H -0.864 -2.633 0.649", "H -2.544 2.658 3.344", "H 0.553 1.243 1.358", "H -0.855 -1.157 2.075", "H 2.298 0.910 0.311", "H 0.789 2.699 -2.079", "H -3.236 0.488 0.835", "H 1.166 1.244 -2.531", "H -1.415 0.334 -0.543", "H -0.527 0.836 -1.745", "H 2.149 -0.603 -3.039"], "saddle 4": ["O -1.549 1.008 3.391", "Zr -0.894 0.235 1.644", "O -2.520 0.807 0.362", "O 0.967 -0.562 2.270", "O -0.145 -0.739 -0.495", "Si 0.527 -0.111 -1.909", "O 2.019 -0.866 -1.870", "O 0.052 -0.732 -3.361", "O 0.954 1.497 -1.806", "O -1.746 -1.632 1.783", "O 3.057 -0.427 0.633", "O -1.468 0.807 -1.973", "O 0.076 1.868 0.918", "H -2.037 0.520 4.068", "H -3.277 0.204 0.359", "H 0.948 -1.451 2.652", "H 2.488 -0.757 -1.007", "H -0.840 -0.471 -3.633", "H 1.912 1.638 -1.848", "H -1.916 -2.292 1.099", "H 2.280 -0.494 1.269", "H -1.938 0.830 -1.058", "H -1.421 1.729 -2.268", "H 0.331 -1.533 -0.202", "H 0.431 1.987 0.021", "H 3.710 -1.062 0.961"]}, "run_times": ["search by a learned potential (OrbMol-v2) plus a model of solvation (26 atoms): 582 s on 32 vCPUs (Intel Xeon).", "convergence of saddles, with the descents to their ends, by B3LYP-D4 in C-PCM water, in PySCF, 7 runs (26 atoms): 733 to 913 s each on 8 vCPUs (AMD EPYC, Intel Xeon).", "relaxation of the lowest candidates by B3LYP-D4 in C-PCM water, in PySCF, 5 runs (15 to 26 atoms): 377 to 712 s each on 8 vCPUs (AMD EPYC, Intel Xeon).", "search by a learned potential (OrbMol-v2) plus a model of solvation, 5 runs (11 to 26 atoms): 147 to 1,420 s each on 16 vCPUs (AMD EPYC).", "vibrations by B3LYP-D4 in C-PCM water, in PySCF, 9 runs (26 atoms): 529 to 1,111 s each on 32 vCPUs (AMD EPYC, Intel Xeon).", "def2-TZVPD single points in PySCF, in four functionals in SMD water, and in ωB97M-V also in C-PCM and a vacuum, 11 runs (26 atoms): 507 to 974 s each on 8 vCPUs (AMD EPYC).", "vibrations by B3LYP-D4 in C-PCM water, in PySCF (15 atoms): 196 s on 16 vCPUs (AMD EPYC).", "relaxation of the lowest candidates by B3LYP-D4 in C-PCM water, in PySCF, 4 runs (3 to 11 atoms): 17 to 136 s each on 4 vCPUs (AMD EPYC).", "vibrations by B3LYP-D4 in C-PCM water, in PySCF, 4 runs (3 to 11 atoms): 7 to 128 s each on 4 vCPUs (AMD EPYC).", "search by a learned potential (OrbMol-v2) plus a model of solvation, 3 runs (3 to 9 atoms): 10 to 228 s each on 4 vCPUs (AMD EPYC).", "def2-TZVPD single points in PySCF, in four functionals in SMD water, and in ωB97M-V also in C-PCM and a vacuum, 5 runs (3 to 15 atoms): 18 to 393 s each on 4 vCPUs (AMD EPYC, Intel Xeon)."]}